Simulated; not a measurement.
{"material": "amorphous Ge₁₅Te₇₀Se₁₅", "family": "selector and phase-change alloys", "design": {"base": "Te", "second": "Ge", "second_percent": 15, "third": "Se", "third_percent": 15, "fourth": null, "fourth_percent": 0}, "nominal_atomic_percent": {"Ge": 15.0, "Se": 15.0, "Te": 70.0}, "method": "One cell of this glass, which learned potentials quenched from the melt and DFT then relaxed. One cell's values scatter about the glass's. The melts were cooled under a load, which was chosen to bring six trial glasses near their measured densities. So fast a quench leaves more disorder than a real glass has, and the composition may really crystallise or unmix. VASP then calculated the cells in r²SCAN+rVV10 at one k-point, without spin. A cell counts as relaxed if no force is over 0.15 eV/Å. A learned potential proposes how the ions follow a strain or a field, and directions in which it slides are pinned. That can leave one cell's modulus a fifth too high. The moduli are Voigt's averages, an upper bound. Neighbours are counted within 0.4 Å of the sum of their covalent radii but not across four-membered rings, and their means are over the atoms. The mean bond length averages each kind of bond's median. The formation energy is from the elements' crystals and molecules, whose runs had their own cutoff and k-meshes, with no correction. The electrons' responses are plain r²SCAN's. The spectrum is of independent electrons on a finer mesh, with the empty bands raised by HSE06's shift. Tauc's line is fitted where α is 100,000 to 400,000 per cm. The index is at 1550 nm, from that spectrum alone. The index leaves out the defects' absorption, below the Tauc gap or under 0.25 eV in r²SCAN. A nearly gapless cell's index can be a fifth from the others'.", "check_against_measurements": {"summary": "Against measurements on chalcogenide films and glasses, this method's mean error, and its root-mean-square error in a change, were: density 3% low and 4% (32 cases, and 1 with no value); Young's modulus 14% low and 20% (32 cases); index 7% high and 11% (18 cases); dielectric constant κ 4% high and 24% (8 cases, and 2 with no value); Tauc gap 22% low and 29% (27 cases). Over amorphous materials of all sorts, they were 1% high and 2% for 50 bond lengths, and 1% high and 13% for 53 coordination numbers. Between like materials the Tauc gap did no better than predicting no change. There were too few cases to judge dielectric constant κ. No formation energy or thermal conductivity was compared.", "properties": {"density": {"bar": "met", "least_change_taken_as_resolved": "10%"}, "Young's modulus": {"bar": "missed, with an error in a change of 20%, against a bar of 13% and 44% for predicting no change", "least_change_taken_as_resolved": "22%"}, "refractive index": {"bar": "missed, with an error in a change of 11%, against a bar of 3.5% and 22% for predicting no change", "least_change_taken_as_resolved": "13%"}, "mean bond length": {"bar": "missed, with an error in a change of 2.7% among films, against a bar of 2% and 22% for predicting no change", "least_change_taken_as_resolved": "4%"}, "mean coordination number": {"bar": "missed, with an error in a change of 13% (15% among films), against a bar of 10% and 69% for predicting no change", "least_change_taken_as_resolved": "17%"}}, "failed": {"Tauc gap, between like materials": "an error in a change of 29%, against a bar of 9% and 24% for predicting no change"}}, "atoms_in_the_cell": {"Ge": 15, "Se": 15, "Te": 70}, "density_g_per_cm3": 5.258, "youngs_modulus_gpa": 20.889, "mean_coordination": 2.52, "mean_bond_length_angstrom": 2.689, "formation_energy_ev_per_atom": 0.054, "refractive_index": 4.511, "tauc_gap_ev": 0.622, "bulk_modulus_gpa": 15.465, "shear_modulus_gpa": 8.192, "hse06_gap_between_levels_at_gamma_ev": 0.869, "failures": ["It gave no response to a field. The electrons didn't reach self-consistency."], "structure_from_the_learned_potential": {"cubic_cell_side_angstrom": 15.065, "positions_angstrom": {"Ge": [[12.455, 12.807, 13.472], [9.988, 5.828, 14.204], [0.989, 12.81, 2.532], [1.621, 5.201, 8.566], [3.346, 10.633, 12.911], [14.344, 8.556, 9.795], [12.256, 7.616, 12.793], [9.505, 5.714, 4.488], [6.908, 8.823, 4.583], [11.684, 13.14, 10.529], [1.376, 1.194, 5.497], [6.707, 9.601, 12.854], [8.574, 5.935, 8.363], [5.615, 14.169, 8.628], [11.847, 7.413, 7.063]], "Se": [[13.66, 6.66, 8.391], [6.666, 11.051, 3.558], [13.843, 12.908, 11.506], [12.383, 9.21, 11.071], [10.016, 7.821, 8.526], [11.593, 5.532, 5.654], [2.752, 2.692, 6.718], [1.257, 10.599, 11.786], [1.984, 14.339, 12.185], [11.49, 0.413, 10.121], [10.388, 12.388, 12.376], [11.26, 5.489, 12.209], [6.967, 11.914, 12.453], [4.635, 8.894, 11.933], [7.678, 5.466, 13.672]], "Te": [[1.837, 0.397, 14.478], [8.469, 8.013, 11.759], [6.962, 0.515, 3.096], [2.785, 1.541, 10.382], [14.713, 15.016, 2.875], [11.294, 4.388, 0.926], [8.829, 7.718, 2.95], [6.292, 14.767, 0.499], [4.322, 1.695, 14.531], [3.479, 13.485, 2.634], [14.194, 5.104, 3.042], [11.097, 11.705, 8.412], [8.59, 0.152, 10.761], [13.752, 13.803, 7.058], [4.527, 14.551, 6.291], [7.448, 1.485, 6.511], [11.985, 8.661, 3.156], [4.204, 7.282, 0.292], [7.185, 3.274, 14.978], [9.56, 3.748, 9.367], [5.681, 11.429, 6.44], [8.481, 11.388, 9.377], [12.516, 0.05, 14.693], [13.215, 10.865, 0.012], [4.001, 3.999, 9.426], [9.758, 3.538, 3.018], [4.515, 7.109, 7.149], [6.655, 6.944, 9.842], [8.409, 11.854, 0.077], [13.907, 1.887, 5.613], [6.987, 9.408, 0.373], [13.858, 2.89, 8.212], [5.265, 2.737, 3.49], [4.368, 10.815, 2.154], [5.539, 0.753, 10.672], [5.16, 11.662, 9.224], [14.374, 7.011, 14.214], [9.147, 1.829, 12.992], [10.441, 8.438, 14.504], [2.6, 3.852, 13.39], [2.121, 1.369, 2.962], [0.448, 10.982, 4.308], [10.857, 0.011, 4.407], [14.187, 0.678, 9.826], [4.062, 8.536, 4.736], [0.328, 4.616, 10.899], [4.42, 13.044, 12.537], [2.415, 9.553, 0.083], [14.774, 8.907, 2.7], [1.65, 13.911, 6.643], [11.957, 9.664, 5.687], [6.077, 4.909, 2.03], [8.824, 13.139, 4.219], [2.729, 6.801, 2.647], [4.509, 5.133, 11.957], [9.998, 2.387, 7.038], [0.791, 7.159, 11.872], [9.801, 0.174, 0.057], [1.776, 11.686, 9.455], [10.169, 11.759, 2.217], [7.421, 5.47, 6.054], [2.862, 4.427, 4.849], [8.117, 14.084, 7.87], [14.43, 10.945, 8.257], [2.394, 7.847, 8.749], [0.686, 6.108, 5.167], [7.77, 9.644, 7.011], [0.548, 12.262, 15.051], [1.036, 4.761, 1.098], [12.73, 13.005, 4.529]]}}, "structure_relaxed_by_dft": {"cubic_cell_side_angstrom": 15.239, "positions_angstrom": {"Ge": [[12.564, 12.851, 13.589], [9.953, 5.984, 14.276], [1.126, 13.038, 2.375], [1.916, 5.528, 8.82], [3.352, 10.814, 13.002], [14.301, 8.652, 9.68], [12.327, 7.772, 12.863], [9.314, 6.076, 4.646], [6.613, 9.348, 4.815], [11.824, 13.216, 10.655], [1.615, 1.155, 5.503], [6.857, 9.723, 13.116], [8.675, 6.038, 8.518], [5.836, 14.568, 9.023], [11.85, 7.483, 7.043]], "Se": [[13.439, 6.547, 8.583], [6.563, 11.464, 3.746], [13.987, 12.875, 11.646], [12.438, 9.3, 11.07], [9.9, 8.074, 8.252], [11.494, 5.662, 5.554], [3.2, 2.602, 6.665], [1.297, 10.666, 11.801], [2.066, 14.359, 12.012], [11.719, 0.357, 10.323], [10.495, 12.416, 12.474], [11.481, 5.569, 12.449], [7.089, 12.05, 12.78], [4.747, 9.028, 12.2], [7.785, 5.285, 13.727]], "Te": [[1.619, 0.194, 14.391], [8.597, 8.273, 11.802], [7.245, 0.705, 3.52], [2.844, 1.376, 10.555], [0.02, 0.207, 2.419], [11.117, 4.788, 1.059], [8.83, 8.462, 3.71], [6.676, 0.053, 0.832], [3.921, 1.692, 14.71], [3.67, 13.523, 2.516], [14.702, 5.147, 3.169], [11.187, 11.936, 8.445], [8.654, 0.23, 11.172], [14.051, 13.77, 6.89], [4.699, 14.87, 6.651], [7.649, 1.52, 6.761], [12.245, 8.722, 3.139], [3.959, 7.379, 14.763], [7.338, 2.842, 14.944], [9.659, 3.866, 9.556], [5.31, 11.962, 6.788], [8.676, 11.522, 9.482], [12.633, 15.127, 14.824], [13.313, 11.052, 0.124], [4.029, 3.872, 9.379], [9.071, 4.203, 2.793], [4.795, 7.218, 7.095], [6.726, 6.964, 10.059], [8.51, 11.898, 0.273], [14.308, 1.81, 5.543], [7.316, 9.27, 0.424], [14.408, 2.646, 8.212], [5.458, 3.008, 3.823], [4.566, 10.863, 2.025], [5.678, 1.016, 11.037], [5.015, 12.147, 9.599], [14.642, 7.554, 14.058], [9.455, 1.703, 13.449], [10.444, 8.65, 14.499], [2.552, 3.787, 13.386], [2.492, 1.393, 3.006], [0.28, 11.178, 3.88], [11.2, 15.218, 4.797], [14.277, 0.408, 9.809], [4.182, 8.424, 4.501], [0.285, 4.876, 10.77], [4.539, 13.203, 12.698], [2.343, 9.833, 0.042], [14.878, 7.934, 2.859], [1.74, 14.087, 6.777], [12.332, 9.706, 5.698], [5.824, 4.984, 1.891], [9.079, 13.482, 4.481], [3.107, 6.046, 1.833], [4.515, 5.079, 11.919], [10.186, 2.455, 7.284], [0.784, 7.518, 11.7], [9.903, 15.039, 0.294], [1.875, 11.715, 9.411], [10.367, 12.164, 2.332], [7.424, 5.317, 6.302], [2.874, 4.759, 5.335], [8.316, 14.21, 8.211], [14.69, 11.035, 8.107], [2.732, 8.055, 8.88], [0.488, 5.563, 6.566], [6.695, 9.468, 7.502], [0.536, 12.398, 15.06], [0.938, 4.534, 0.865], [13.187, 13.061, 4.311]]}}, "run_times": ["melt and quench on a learned NEP in LAMMPS, and an anneal on PET-MAD-S 1.6, 6 runs (100 atoms): 875 to 1,380 s each on 4 vCPUs (AMD EPYC).", "r²SCAN+rVV10 relaxation in VASP, 6 runs (100 atoms): 1,279 to 3,610 s each on 16 vCPUs (AMD EPYC, Intel Xeon).", "a step, with no result, 4 runs: 186 to 21,970 s each on 16 vCPUs (AMD EPYC, Intel Xeon).", "r²SCAN+rVV10 elastic constants in VASP, 6 runs (100 atoms): 1,007 to 2,014 s each on 16 vCPUs (AMD EPYC).", "HSE06 levels in VASP, 4 runs (100 atoms): 196 to 589 s each on 16 vCPUs (AMD EPYC, Intel Xeon).", "r²SCAN optical spectrum in VASP, 4 runs (100 atoms): 750 to 874 s each on 16 vCPUs (AMD EPYC)."]}